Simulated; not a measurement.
{"formula": "Ca3Cu2Sn3", "space_group": "Cmcm", "property": "plasma frequency and Fermi velocity", "method": {"name": "r²SCAN", "program": "The DFT code and BoltzTraP2 26.3.1", "known_error": "In our tests on 28 metals, its plasma frequencies missed the measured ones by 13% in the median and were mostly too high, most of all in the magnets Fe and FeSn, at 1.7 and 2.6 times the measured."}, "notes": ["BoltzTraP2 interpolated the bands from 13356 irreducible k-points. The sums over the Fermi surface are at 300 K, without spin–orbit coupling. The plasma frequency is Drude's, unscreened. All electrons are taken to have one mean free path λ, which isn't calculated. Correlations that make electrons heavier are left out."], "structure": {"cell": {"a": 4.537, "b": 11.067, "c": 15.338}, "sites": [["Ca", "4c", 0, 0.1332, 0.25], ["Ca", "8f", 0, 0.414, 0.1105], ["Cu", "8f", 0, 0.2906, 0.6006], ["Sn", "4c", 0, 0.836, 0.25], ["Sn", "8f", 0, 0.1256, 0.038]], "relaxed_in": "r²SCAN", "starting_structure": "a calculated one from the Alexandria database"}, "values": {"plasma_frequency_eV": 3.48, "rms_fermi_velocity_1e5_m_per_s": 5.67, "resistivity_times_mean_free_path_1e-16_ohm_m2": 23.9, "lowest_plasma_frequency_eV": 2.79, "highest_plasma_frequency_eV": 4.27, "resistivity_times_mean_free_path_along_best_axis_1e-16_ohm_m2": 15.2, "resistivity_times_mean_free_path_along_worst_axis_1e-16_ohm_m2": 36.6}, "ground_state": {"method": "r²SCAN", "program": "dft", "energy_above_hull_meV_per_atom": 14, "magnetic_order": "none"}, "notes_on_the_results": {"notes": ["The plasma frequency is 4.27 eV along a, 3.21 along c and 2.79 along b, with a root mean square of 3.48. On their own k-mesh, these sums have 0.35 states per eV and atom at the Fermi level.", "The resistivity times λ is 15.2 × 10⁻¹⁶ Ω m² along a, 30.7 along c and 36.6 along b, with a harmonic mean of 23.9."]}, "run_times": {"this_property": ["r²SCAN single point with band energies, 29 runs (16 atoms, 120 k-points): from 14 s (bands at 50 k-points) to 96 s (bands at 1,113 k-points) on 16 vCPUs (AMD EPYC), summing to 33 min.", "BoltzTraP2, band interpolation and Boltzmann transport, 5 runs (16 atoms, 8 bands): from 3 s (50 irreducible k-points) to 15 s (1,725 irreducible k-points) on 4 vCPUs (Intel Xeon), summing to 31 s.", "BoltzTraP2, band interpolation and Boltzmann transport, 2 runs (16 atoms, 8 bands): 95 s (4,940 irreducible k-points) and 12 min (13,356 irreducible k-points) on 32 vCPUs.", "Together these used 16 vCPU-hours."]}}